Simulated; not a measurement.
{"formula": "TlPu2F7", "space_group": "Cmmm", "property": "relaxed structure and formation energy", "method": {"name": "r²SCAN", "program": "dft", "known_error": "On compounds of Pa to Cm in our tests, with or without rVV10, it missed over 50 measured formation enthalpies by 0.07 to 0.08 eV per atom and 147 volumes by 2.2% on average."}, "notes": ["A learned potential took the relaxation's first steps, and DFT finished it. No distortion of lower symmetry was looked for, except any that an order of spins or orbitals brings, so the crystal may be unstable against one.", "The values with spin–orbit coupling rest on a further run, with no atom moved and the spins started along c. All the others leave it out. With Pa to Cm we haven't tested the coupling's effect on the formation energy against measurement, and it can differ much between functionals and between programs.", "The hull is built from a list of measured and predicted phases of these elements, in the same method. Most of those were relaxed by a learned potential and then loosely by DFT, which in a few left the potential's cell as it was.", "In our tests the cohesive energies of Th to Cm missed by up to 1 eV per atom.", "Without spin–orbit coupling, which lowers free atoms of Tl, Pb, Bi and Po, the cohesive energy is too high.", "The density takes Pu's mass number as 244.", "A label such as F1 counts that element's sites, in the structure's order.", "The formation energy is relative to hcp Tl, distorted δ-Pu (not its usual form, antiferromagnetic in r²SCAN, unlike the real metal) and F₂ molecules.", "Our list of phases has no other structure of this formula, so none was compared.", "A partly filled 5f shell has several states in r²SCAN, and a calculation can end in one that is up to 0.1 eV per atom above the lowest, with another gap and another ranking of the magnetic orders.", "The moments on plutonium are the spins alone, without the orbital moment, which opposes the spin and is usually as large or larger. The real moments on plutonium, and their order, may be quite different, or they may vanish. With five 5f electrons plutonium's real moment is about 1 μB at most, and with six it is zero, so a larger spin here doesn't mean a larger real moment.", "Plutonium has no stable isotope, so this crystal is radioactive.", "Its two gaps alone don't show whether spin–orbit coupling has inverted the bands.", "With spin–orbit coupling a gap in r²SCAN is usually too narrow, unless the bands are inverted, so it needn't be nearer the real one than the gap without.", "r²SCAN can choose the wrong magnetic order, or give one to a crystal that really has none."], "structure": {"cell": {"a": 7.352, "b": 11.891, "c": 4.532}, "sites": [["Tl", "2a", 0, 0, 0], ["Pu", "4j", 0, 0.3075, 0.5], ["F", "2c", 0.5, 0, 0.5], ["F", "4i", 0, 0.289, 0], ["F", "8q", 0.1873, 0.1441, 0.5]], "relaxed_in": "r²SCAN", "before_relaxation": {"source": "a calculated one from the Alexandria database", "space_group": "Cmmm", "cell": {"a": 7.376, "b": 12.033, "c": 4.557}, "sites": [["Tl", "2a", 0, 0, 0], ["Pu", "4j", 0, 0.3096, 0.5], ["F", "2c", 0.5, 0, 0.5], ["F", "4i", 0, 0.2984, 0], ["F", "8q", 0.1869, 0.1458, 0.5]]}}, "values": {"formation_energy_eV_per_atom": -3.623, "energy_above_hull_meV_per_atom": 108, "cohesive_energy_eV_per_atom": 5.09, "band_gap_eV": 1.27, "gap_is_direct": false, "least_direct_gap_eV": 1.29, "density_g_per_cm3": 6.92, "volume_Å3_per_atom": 19.81, "magnetic_order": "antiferromagnetic", "kind_of_order_is_decided_in_this_method": true, "net_moment_μB_per_formula_unit": 0.0, "formation_energy_with_spin_orbit_eV_per_atom": -3.577, "band_gap_with_spin_orbit_eV": 0.61, "dimensions_of_bonding": 3, "is_polar": false, "nearest_neighbours_Å": {"Pu–F": 2.28, "Tl–F": 3.16}, "neighbours": {"Tl": "10 F (8 at 3.16 and 2 at 3.44 Å)", "Pu": "7 F at 2.28 to 2.38 Å [PuF₇ pentagonal bipyramid]", "F1": "2 Pu at 2.29 Å (180° apart)", "F2": "2 Pu at 2.28 Å (169° apart) and 1 Tl at 3.44 Å", "F3": "2 Pu at 2.37 and 2.38 Å (111° apart) and 2 Tl at 3.16 Å"}, "shortest_distances_of_other_pairs_Å": {"Pu–Pu": 3.92}, "lowest_mixture_of_other_formulas": [{"formula": "PuF3", "space_group": "P6_3cm", "share_of_atoms": 0.8, "formation_energy_eV_per_atom": -4.194, "structure_is_by_analogy": true}, {"formula": "TlF", "space_group": "Pbcm", "share_of_atoms": 0.2, "formation_energy_eV_per_atom": -1.882, "structure_is_from": "the Materials Project"}], "energy_above_that_mixture_meV_per_atom": 108}, "notes_on_the_results": {"notes": ["Through its 10 F, Tl shares faces with 2 Tl and 4 Pu, and corners with 8 Pu. Through its 7 F, Pu shares faces with 2 Tl, edges with 2 Pu, and corners with 4 Tl and 3 Pu.", "The band gap is indirect, from Γ to the zone-boundary point k = (0, 0, 0.5). The least direct gap lies at the zone-boundary point k = (0, 0, 0.5). r²SCAN puts the filled 5f levels of plutonium too high and the empty ones too low, so the real gap may be much wider than r²SCAN's, as it was by 1.5 to 2 eV in our tests of three dioxides. Here k is in the reciprocal axes of the conventional cell."]}, "run_times": {"relaxation_and_ground_state": ["The learned potential PET-OMat, first guess at the structure, which DFT may not use (10 atoms): 8 s on 4 vCPUs (AMD EPYC).", "r²SCAN single point, 17 runs (spin-polarised): from 22 s (10 atoms, 45 k-points, light settings) to 4.1 min (20 atoms, 24 k-points, light settings) on 4 vCPUs (Intel Xeon), summing to 13 min.", "r²SCAN relaxation (10 atoms, 48 k-points, spin-polarised, 10 steps): 2.6 min on 4 vCPUs (Intel Xeon).", "r²SCAN relaxation, 2 runs (10 atoms, 192 k-points, spin-polarised): 28 s (2 steps) and 99 s (4 steps) on 16 vCPUs (Intel Xeon).", "r²SCAN single point with band energies, 2 runs (10 atoms, 192 k-points, spin-polarised): 34 s (bands at 72 k-points) and 52 s (bands at 22 k-points) on 16 vCPUs (Intel Xeon).", "r²SCAN single point with band energies (10 atoms, 45 k-points, bands at 12 k-points, spin-polarised): 57 s on 4 vCPUs (Intel Xeon).", "r²SCAN+SOC single point with band energies, 2 runs (10 atoms, 45 k-points): 41 s (bands at 12 k-points) and 7.0 min (with a search for the band edges over many further k-points) on 16 vCPUs.", "Together these used 4.1 vCPU-hours."]}}